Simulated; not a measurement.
{"formula": "Ti3Sn7O20", "space_group": "Cmmm", "property": "Seebeck coefficient against doping and temperature", "of": {"carriers": "electrons"}, "method": {"name": "Boltzmann equation at a constant relaxation time, on r²SCAN's bands with spin–orbit coupling", "program": "The DFT code and BoltzTraP2 26.3.1", "known_error": "In our only tests with gaps over 1 eV in r²SCAN, on three oxides and TiCoSb, whose gaps reach 2.2 eV, it fell short of all 14 measured coefficients, typically by a third. Our checks add no k-points between the lines that a note describes, so a value can occasionally be off by several times what they show, above all where many bands cross near an edge, as in a supercell."}, "notes": ["Each mass is that of one parabolic band with as many electrons and the same conductivity or Seebeck coefficient.", "The values without an axis are for grains of all orientations side by side.", "While one sign of carrier conducts, the coefficient depends on how the relaxation time changes with energy, and not on its length. The second set of values has scattering in proportion to the density of states, which in doped crystals missed measurements by more, nearly always falling short, and sometimes had the wrong sign.", "The highest power factor is sought among the dopings of 10¹⁷ to 10²¹ per cm³ that give the coefficient the carriers' own sign, and leave the Fermi level within 0.5 eV of the gap.", "Doping only moves the Fermi level in the static crystal's bands, which is crude at 10²¹ per cm³. Phonon drag and polarons are left out, and whether the crystal can be so doped or so heated isn't calculated.", "The remaining notes are on the crystal's structure and ground state.", "The gap in r²SCAN is typically 20 to 30% too narrow, by our tests."], "values": {"net_doping_per_cm3": [1e+18, 1e+19, 1e+20, 1e+21], "seebeck_coefficient_microvolt_per_K": {"300 K": [-565, -368, -185, -68], "600 K": [-671, -473, -280, -111], "900 K": [-724, -526, -330, -144]}, "seebeck_coefficient_with_scattering_by_density_of_states_microvolt_per_K": {"300 K": [-501, -305, -122, -16], "600 K": [-598, -400, -207, -51], "900 K": [-656, -458, -263, -86]}, "seebeck_coefficient_by_axis_microvolt_per_K": {"a": {"300 K": [-576, -380, -196, -67], "600 K": [-676, -478, -283, -107], "900 K": [-720, -522, -325, -134]}, "b": {"300 K": [-574, -377, -192, -57], "600 K": [-670, -472, -277, -103], "900 K": [-717, -519, -322, -134]}, "c": {"300 K": [-549, -352, -170, -77], "600 K": [-667, -469, -278, -121], "900 K": [-733, -535, -340, -162]}}, "conductivity_over_relaxation_time_1e18_per_ohm_m_s": {"300 K": [0.014, 0.14, 1.3, 9.0], "600 K": [0.01, 0.1, 0.98, 7.6], "900 K": [0.0078, 0.078, 0.76, 6.2]}, "conductivity_over_relaxation_time_by_axis_1e18_per_ohm_m_s": {"a": {"300 K": [0.014, 0.14, 1.3, 10], "600 K": [0.011, 0.11, 1.1, 8.5], "900 K": [0.0085, 0.085, 0.83, 6.8]}, "b": {"300 K": [0.011, 0.11, 1.0, 7.4], "600 K": [0.0084, 0.084, 0.81, 6.1], "900 K": [0.0063, 0.063, 0.61, 4.9]}, "c": {"300 K": [0.016, 0.16, 1.4, 9.3], "600 K": [0.011, 0.11, 1.0, 8.1], "900 K": [0.0086, 0.085, 0.83, 7.0]}}, "fermi_level_above_the_conduction_band_bottom_eV": {"300 K": [-0.11, -0.05, 0.02, 0.15], "600 K": [-0.28, -0.16, -0.03, 0.13], "900 K": [-0.48, -0.3, -0.12, 0.09]}, "conductivity_mass_in_electron_masses": {"300 K": [2.1, 2.1, 2.2, 3.1], "600 K": [2.8, 2.8, 2.9, 3.7], "900 K": [3.6, 3.6, 3.7, 4.5]}, "seebeck_mass_in_electron_masses": {"300 K": [1.7, 1.7, 1.8, 2.3], "600 K": [2.0, 2.0, 2.0, 2.0], "900 K": [2.0, 2.0, 2.0, 1.9]}, "highest_power_factor_over_relaxation_time_1e10_W_per_m_K2_s": {"300 K": 4.7, "600 K": 11, "900 K": 14}, "doping_at_that_power_factor_per_cm3": {"300 K": 4e+20, "600 K": 5e+20, "900 K": 6e+20}, "seebeck_coefficient_at_that_power_factor_microvolt_per_K": {"300 K": -102, "600 K": -160, "900 K": -180}, "gap_of_these_bands_eV": 2.38}, "structure": {"cell": {"a": 6.657, "b": 6.662, "c": 15.678}, "sites": [["Ti", "2a", 0, 0, 0], ["Ti", "4l", 0, 0.5, 0.2995], ["Sn", "2c", 0.5, 0, 0.5], ["Sn", "4k", 0, 0, 0.1993], ["Sn", "4k", 0, 0, 0.3975], ["Sn", "4l", 0, 0.5, 0.0995], ["O", "4h", 0.1942, 0, 0.5], ["O", "4i", 0, 0.2972, 0], ["O", "8n", 0, 0.3088, 0.2032], ["O", "8n", 0, 0.3092, 0.3955], ["O", "8o", 0.1912, 0, 0.0959], ["O", "8o", 0.2029, 0, 0.2987]], "relaxed_in": "r²SCAN", "starting_structure": "a calculated one from the Materials Project"}, "ground_state": {"method": "r²SCAN", "program": "dft", "energy_above_hull_meV_per_atom": 30, "magnetic_order": "none"}, "notes_on_the_results": {"notes": ["The bands have a gap of 2.38 eV, against a gap of 2.38 eV without spin–orbit coupling.", "The sums count the calculated bands' states within 1.2 eV of the band edges, with BoltzTraP2's limit on the Fermi function's argument (fd._FD_XMAX) set to 60. For the second set, our script finds the mean squared velocity at each energy in bins of 0.005 meV, on up to eight randomly shifted k-meshes.", "BoltzTraP2 interpolated the bands from 297 k-points that symmetry leaves distinct, and misses further points near the edges by about 1 meV. The crystal's lattice planes lie up to 15.7 Å apart, so each k-point near a band edge was put on a line of 16 across the zone, at right angles to those planes. As a check, the sums were repeated with lines of half as many, and with a Fourier series that is smoother from one line to the next, each time with other random shifts. That changes the given tables of Seebeck coefficients and conductivities by 4% or less, with a coefficient's size taken as at least 86 μV/K and at most 500."]}, "run_times": {"this_property": ["r²SCAN+SOC single point with band energies, 2 runs (30 atoms, 32 k-points): 4 s (bands at 32 k-points) and 4 s (bands at 58 k-points) on one H100 GPU.", "r²SCAN+SOC single point with band energies, 2 runs (30 atoms, 32 k-points): 88 s (bands at 119 k-points) and 98 s (bands at 118 k-points) on 16 vCPUs (Intel Xeon).", "BoltzTraP2, band interpolation and Boltzmann transport, 3 runs (30 atoms, 23 bands): from 16 s (165 irreducible k-points) to 31 s (297 irreducible k-points) on 4 vCPUs (AMD EPYC), summing to 66 s.", "Together these used 54 vCPU-minutes and 8 s of an H100."]}}